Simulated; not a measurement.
{"formula": "Co2PdSn4", "space_group": "R-3m", "property": "Bader charges", "method": {"name": "r²SCAN, with Bader's analysis of the density", "program": "our DFT code", "known_error": "In our tests on over 100 crystals, our DFT code's and VASP's mean charges of an element differed by 0.01 e in the median, and by about 0.3 e at most, in perchlorates, where our DFT code's match a calculation with all the electrons."}, "notes": ["Sites are numbered by element in the order of the structure's list, and are given only where an element's atoms differ by 0.05 e or more.", "A Bader charge is not an oxidation state: in a salt it's usually smaller, and in an alloy it also counts how the atoms share the space.", "Our own script averages the atoms' charges, and gives any maximum of the density on a bond between two like atoms of a non-metal or metalloid to those atoms.", "Electrons between the atoms, as in an electride, count as an atom's unless the density has a maximum there.", "The values leave out spin–orbit coupling.", "The remaining notes are on the crystal's structure and ground state.", "r²SCAN puts the magnetic metals Cr, Fe and Co too low in energy beside many of their compounds, so one that has been made can seem unstable, most of all where that element is among its competing phases. r²SCAN puts grey tin, the reference for Sn, about 0.1 eV per atom too far below white tin, the metal (against the real difference in Mehl et al., arXiv:2010.07168). So a metal's formation energy can be about 0.1 eV too high for each Sn atom, as our fit to measured intermetallics also finds, with a wide scatter. That changes its energy above the hull only where elemental Sn is a competing phase."], "caution": "The crystal's structure or ground state is in some doubt; see the notes after the results.", "structure": {"cell": {"a": 4.08, "c": 27.378}, "sites": [["Co", "6c", 0, 0, 0.098], ["Pd", "3a", 0, 0, 0], ["Sn", "6c", 0, 0, 0.199], ["Sn", "6c", 0, 0, 0.3859]], "relaxed_in": "r²SCAN", "starting_structure": "a calculated one from the Alexandria database"}, "values": {"mean_charges_e": {"Co": -0.44, "Pd": -0.65, "Sn": 0.38}, "charges_of_unlike_sites_e": {"Sn1": 0.28, "Sn2": 0.48}, "mean_basin_volumes_Å3": {"Co": 14.4, "Pd": 20.1, "Sn": 20.7}}, "ground_state": {"method": "r²SCAN", "program": "our DFT code", "energy_above_hull_meV_per_atom": 97, "magnetic_order": "antiferromagnetic", "kind_of_order_is_decided_in_this_method": false}, "notes_on_the_results": {"notes": ["The remaining notes are on the crystal's structure and ground state.", "The magnetic order is undecided, since the lowest states are too close to rank with confidence. Only some starts reach its moments, and DFT often gives such a metal moments that the real one lacks, so this one's may not be real."]}, "run_times": {"this_property": ["Our DFT code, r²SCAN single point with Bader charges (14 atoms, 392 k-points, spin-polarised): 69 s on 16 vCPUs (AMD EPYC)."]}}